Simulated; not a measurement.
{"what": "The least recoil energy that knocks SiHO off a surface, as in sputtering and in the ion step of plasma atomic layer etching", "surface": "Si₀.₅Ge₀.₅(100)-(2×1), with one H on each dimer atom, then modified (added O: 1 in the cell, or 0.8 per nm²)", "kick": "It's given to the group SiHO, led by its Si, with ligands that it shared with its neighbours, along the outward normal. All its atoms get the same velocity, whereas a real collision usually hits one. Of a recoil of the Si alone, only 62% would be the motion of the group as a whole, so its threshold could be quite different.", "series": "Other records change the material, its ending, the modifier, its coverage, the kicked atoms or the angle.", "method": "Born–Oppenheimer molecular dynamics in plane-wave PAW DFT, with r²SCAN in VASP, a cutoff of 400 eV and no dipole correction. It has a shifted 2×2 mesh, Gaussian smearing of 0.08 eV, whose free energy it follows, and the PAW files Ge, H, O and Si.", "search": "The kicked atoms are given one common velocity, and the rest start still, at 0 K. Velocity Verlet moves them on VASP's forces, with no thermostat and a time step that keeps each move under about 0.1 Å. As bonds stretch, the electrons are solved again from spin-polarised starts, and a lower state is taken. A trial near the threshold then goes back to about where that state became the lower. The energy that it still gains is added to the outward motion of the kicked atoms and their ligands. A trial ends once the leading atom has turned back, or has come clear, with whatever it carries, by 2.5 Å more than the covalent radii's sum and at least 4 Å, or by 0.8 Å less once it's over the whole slab and pulled by under 0.2 eV/Å. One that does neither in 1.6 ps or 700 steps, or that nears the slab's next image, counts as not leaving. One that is clear counts as leaving if it has energy to spare. That is its kinetic energy along the normal, less the binding that remains and the numerical drift of the total energy, of which a hot molecule, or one with atoms that weren't kicked, is charged only its rise's share. The binding comes from the slab and the fragment calculated apart, each neutral and as it stands. Kicks are tried until one that takes it off and one that doesn't lie within 6%. That assumes that a stronger kick never does less, which can fail where the atom runs into others or can take them with it. Where that seemed likely, a weaker kick was tried too.", "limits": "This is one site and one direction, and counts only the first flight. What leaves is taken to be neutral, and the electrons stay in their lowest state that was found. Their total spin is free to change, which a real flight may be too quick for, and would then cost more. There are no vibrations, which would spread the threshold, and no spin–orbit coupling, which would lower it for a heavy open-shell atom. It isn't the ion energy at which sputtering begins, since an ion passes on only part of its energy, and that has to be turned outwards.", "check_against_measurements": "Three thresholds in r²SCAN were checked against electron-beam damage. A threshold's largest part is the energy to free an atom, which was checked by 24 elements' cohesive energies, without zero-point or spin–orbit terms. In r²SCAN those are a mean of 0.36 eV (6%) off, and the differences between elements 0.51 eV (25%), of which 94% have the right sign. The three thresholds meet the marks that were set beforehand, and those differences miss theirs, of 20%. Neither check has a surface of this sort, so it's unchecked.", "slab": "Ge₂₈H₂₄OSi₂₈, over 122 Å². The slab was cut from the bulk crystal, with 7 atomic layers and an H-capped back. The lowest 2 layers and their H are held. Of the surface before its modification: The alloy is one random arrangement, with each layer half Ge and every dimer Si–Ge, whereas Ge gathers at a real face. The modified layer is the lowest, in r²SCAN+rVV10 in our DFT code, of those that learned potentials proposed after 4,057 trial structures. A plasma leaves a layer that is less ordered, and often thicker. Its lattice is r²SCAN+rVV10's, from our DFT code. Its free atoms were relaxed in r²SCAN in VASP, to a largest force of 0.04 eV/Å.", "threshold_in_r²SCAN": {"eV": 10.3, "between_eV": [10.04, 10.59], "found": "as the middle of those two kicks, to within 2.7%", "the_Si_leaves_just_above_it_as": "SiHO", "ratio_to_the_frozen_removal_energy": 1.4}, "the_kicked_atoms": {"about": "In r²SCAN, before the kick. Bonds are judged by distance, up to 1.25 times the covalent radii's sum, but none is counted between a compound's cations, and only one for an H on a non-metal. Bader's charges scatter by about 0.1 e between like atoms, and divide a bond between the host's own atoms unreliably.", "kicked_mass_Da": 45.1, "depth_of_the_Si_under_the_highest_atom_Å": 1.38, "bonds_to_the_rest_Å": {"Si–Si": [2.34], "Si–Ge": [2.45], "O–Si": [1.65]}, "bonds_within_the_group_Å": {"Si–H": [1.49], "Si–O": [1.65]}, "Bader_charges_e": {"the_kicked_Si": 1.55, "the_whole_group": -0.72, "mean_of_the_atoms_that_hold_it": {"Ge": 0.07, "Si": 0.63}}, "the_slab's_gap_on_these_k_points_eV": 1.78}, "frozen_removal_energy": {"about": "The energy to take the kicked atoms far away with every atom frozen, theirs and the slab's, as single points on the r²SCAN structure. The slab and the free atoms are each neutral, and each the lowest that a few starting spins led to. The other methods start from r²SCAN's electronic states, and only rVV10 has long-range dispersion. Nothing relaxes, so it's more than a desorption energy.", "eV": {"r²SCAN": 7.35, "r²SCAN+rVV10": 7.55, "PBEsol": 7.24, "RPBE": 6.24, "HSE06": 7.53}, "the_methods": "agree that it costs energy", "spread_eV": 1.32, "spread_%_of_r²SCAN's": 17.9, "moments_in_r²SCAN_μB": {"free SiHO": 1, "the slab that is left": 1.0}}, "trials_in_r²SCAN": [{"kick_eV": 10.04, "outcome": "the Si turned back", "after_fs": 199, "steps_calculated": 137, "highest_rise_of_the_group's_centre_Å": 4.11, "drift_of_the_total_energy_%_of_the_kick": 2.6}, {"kick_eV": 10.59, "outcome": "SiHO leaves", "after_fs": 158, "steps_calculated": 116, "highest_rise_of_the_group's_centre_Å": 4.91, "kinetic_energy_along_the_normal_eV": 0.81, "binding_that_remains_eV": 0.12, "spare_eV": 0.58, "gained_by_changes_of_spin_state_eV": 0.04, "drift_of_the_total_energy_%_of_the_kick": 2.1}], "the_slowest_flight_that_left": {"about": "In r²SCAN, after the kick of 10.59 eV. The rise, the kinetic energy and the pull are along the normal, for the centre of mass of the kicked atoms with any ligands that hung on them, less any that have broken away. Their moment is that within the PAW spheres, which hold only part of it.", "columns": ["fs", "rise_Å", "kinetic_energy_eV", "the_cell's_potential_energy_eV", "pull_back_eV_per_Å", "moment_μB"], "rows": [[8.12, 0.53, 8.82, 1.7, 5.23, 0.0], [17.01, 1.03, 6.13, 4.01, 5.15, 0.0], [27.51, 1.51, 4.1, 5.66, 2.96, 0.0], [41.01, 2.04, 3.21, 6.36, 1.38, 0.02], [54.51, 2.52, 2.55, 6.58, 1.4, 0.0], [71.01, 3.02, 1.88, 6.69, 1.24, 0.0], [90.25, 3.52, 1.33, 7.32, 0.89, 0.0], [112.59, 4.02, 1.04, 7.53, 0.45, 0.4], [136.32, 4.5, 0.9, 7.91, 0.24, 0.44]], "hardest_pull_eV_per_Å": 5.49, "at_a_rise_of_Å": 0.79, "as_SiHO_comes_clear": {"angle_from_the_normal_deg": 45, "kinetic_energy_of_its_sideways_motion_eV": 0.82, "kinetic_energy_of_its_rotation_and_vibration_eV": 0.29, "kinetic_energy_of_the_slab_eV": 1.08, "largest_move_of_an_atom_of_the_slab_Å": 1.02}}, "tests_of_the_method": {"The frozen removal energy in r²SCAN on a Γ-centred 3×3 mesh": {"eV": 7.35, "difference_eV": 0.0, "difference_%": 0.0}}, "structure": {"about": "In Å, with atoms counted from 0.", "cell": [[11.067, 0.0, 0.0], [0.0, 11.067, 0.0], [0.0, 0.0, 24.8]], "symbols": ["Si", "Si", "Ge", "Si", "Ge", "Si", "Ge", "Ge", "Ge", "Si", "Ge", "Si", "Si", "Si", "Ge", "Ge", "H", "H", "H", "H", "H", "H", "H", "H", "H", "H", "H", "H", "H", "H", "H", "H", "Si", "Ge", "Ge", "Si", "Ge", "Si", "Si", "Ge", "Si", "Ge", "Si", "Ge", "Si", "Ge", "Ge", "Si", "Ge", "Si", "Si", "Ge", "Si", "Ge", "Ge", "Si", "Ge", "Si", "Si", "Ge", "Ge", "Ge", "Si", "Si", "Si", "Ge", "Si", "Ge", "Si", "Ge", "Si", "Ge", "H", "H", "H", "H", "H", "H", "H", "H", "O"], "positions": [[8.3, 5.533, 2.959], [0.0, 8.3, 2.959], [8.3, 0.0, 2.959], [0.0, 2.767, 2.959], [2.767, 5.533, 2.959], [5.533, 8.3, 2.959], [2.767, 0.0, 2.959], [5.533, 2.767, 2.959], [9.683, 4.15, 4.343], [1.383, 6.917, 4.343], [9.683, 9.683, 4.343], [1.383, 1.383, 4.343], [4.15, 4.15, 4.343], [6.917, 6.917, 4.343], [4.15, 9.683, 4.343], [6.917, 1.383, 4.343], [7.483, 4.721, 2.046], [9.133, 6.326, 2.044], [0.831, 9.102, 2.049], [10.237, 7.505, 2.044], [7.467, 10.225, 2.018], [9.121, 0.841, 2.006], [10.257, 1.954, 2.036], [0.807, 3.582, 2.037], [3.584, 6.371, 2.0], [1.93, 4.685, 2.029], [6.342, 9.119, 2.042], [4.724, 7.488, 2.036], [1.928, 10.234, 2.017], [3.598, 0.842, 2.015], [6.372, 3.599, 2.017], [4.704, 1.916, 2.021], [0.053, 5.52, 5.712], [2.744, 8.281, 5.744], [11.068, 0.045, 5.762], [2.719, 2.813, 5.673], [5.53, 5.536, 5.717], [8.264, 8.296, 5.681], [5.546, 11.047, 5.7], [8.344, 2.729, 5.785], [1.36, 4.125, 7.143], [4.147, 6.915, 7.219], [1.402, 9.715, 7.072], [4.123, 1.385, 6.972], [6.947, 4.164, 7.038], [9.682, 6.926, 7.013], [6.893, 9.654, 7.137], [9.721, 1.385, 7.24], [2.703, 5.509, 8.637], [5.544, 8.292, 8.619], [2.799, 11.051, 8.357], [5.538, 2.789, 8.344], [8.289, 5.528, 8.34], [11.049, 8.385, 8.423], [8.298, 11.049, 8.606], [0.046, 2.747, 8.593], [4.229, 4.087, 9.93], [6.939, 6.768, 9.801], [4.13, 9.773, 9.823], [6.834, 1.452, 9.907], [9.646, 4.236, 9.851], [1.278, 7.028, 9.973], [9.584, 9.533, 9.936], [1.535, 1.311, 9.814], [6.052, 5.05, 11.105], [8.689, 7.681, 11.115], [5.033, 0.455, 11.099], [7.784, 3.321, 11.152], [10.504, 6.053, 11.15], [2.379, 8.866, 11.177], [0.858, 10.777, 11.382], [3.321, 2.194, 11.135], [5.715, 5.491, 12.487], [8.258, 8.103, 12.534], [5.395, 0.044, 12.484], [8.188, 2.957, 12.597], [10.828, 5.648, 12.546], [2.906, 8.419, 12.56], [2.865, 2.532, 12.57], [0.957, 11.306, 12.767], [-0.712, 10.347, 11.149]], "held_atoms": [0, 1, 2, 3, 4, 5, 6, 7, 8, 9, 10, 11, 12, 13, 14, 15, 16, 17, 18, 19, 20, 21, 22, 23, 24, 25, 26, 27, 28, 29, 30, 31], "kicked_atoms": [70, 79, 80], "direction_of_the_kick": [0, 0, 1], "moves_of_over_0.2_Å_by_the_end_of_the_trial_at_10.59_eV": {"Ge 43": [-0.11, -0.06, 0.17], "Ge 46": [-0.01, 0.06, 0.22], "Si 49": [-0.08, 0.08, 0.23], "Si 50": [-0.17, -0.17, 0.24], "Si 52": [-0.06, 0.17, 0.14], "Si 57": [0.11, 0.27, 0.24], "Si 58": [-0.17, -0.15, 0.45], "Ge 61": [0.06, 0.12, 0.26], "Si 62": [0.51, 0.48, 0.16], "Si 63": [-0.37, -0.19, 0.04], "Ge 65": [0.39, 0.43, 0.14], "Ge 69": [0.03, -0.33, 0.68], "Si 70": [0.32, -2.08, 4.39], "Ge 71": [-0.35, -0.13, 0.1], "H 73": [0.32, 0.26, 0.17], "H 74": [-0.1, 0.26, 0.14], "H 77": [0.43, -0.92, 0.04], "H 78": [-0.25, -0.07, 0.11], "H 79": [-0.23, -4.09, 2.96], "O 80": [1.62, -1.08, 5.96]}}, "run_times": ["r²SCAN relaxation in VASP (81 atoms): 281 s on 32 vCPUs (AMD EPYC).", "single point in VASP (r²SCAN), 5 runs (78 to 81 atoms): 82 to 430 s each on 32 vCPUs (AMD EPYC, Intel Xeon).", "single points of a free atom or molecule in VASP, in several spin states (r²SCAN), 2 runs (3 atoms): 42 s each on 16 vCPUs (AMD EPYC).", "a leg of a r²SCAN trajectory in VASP, 6 runs (81 atoms): 579 to 4,649 s each on 32 vCPUs (AMD EPYC, Intel Xeon).", "single points in VASP (r²SCAN, r²SCAN+rVV10, PBEsol, RPBE), 2 runs (78 to 81 atoms): 139 to 356 s each on 32 vCPUs (AMD EPYC, Intel Xeon).", "single points of a free atom or molecule in VASP, in several spin states (r²SCAN, r²SCAN+rVV10, PBEsol, RPBE) (3 atoms): 76 s on 16 vCPUs (AMD EPYC).", "r²SCAN single point in VASP, with Bader's charges by critic2 (81 atoms): 81 s on 32 vCPUs (AMD EPYC).", "single points in VASP (r²SCAN, HSE06), 2 runs (78 to 81 atoms): 789 to 1,313 s each on 32 vCPUs (AMD EPYC, Intel Xeon).", "single points of a free atom or molecule in VASP, in several spin states (r²SCAN, HSE06) (3 atoms): 68 s on 16 vCPUs (AMD EPYC)."]}